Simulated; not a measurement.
{"material": "Mg₀.₁₂₅Zn₀.₈₇₅O/Mg₀.₃₁₂₅Zn₀.₆₈₇₅O on GaN(0001)", "family": "junctions of wurtzite nitrides and oxides", "design": {"substrate": "GaN", "face": "0001", "first": "Mg0.125Zn0.875O", "second": "Mg0.3125Zn0.6875O"}, "junction": "Mg₀.₁₂₅Zn₀.₈₇₅O/Mg₀.₃₁₂₅Zn₀.₆₈₇₅O on GaN(0001)", "substrate": "GaN", "face": "0001", "method": "VASP. Each layer is strained to the substrate's lattice and relaxed in r²SCAN+rVV10. Its band edges are HSE06's, plus the shift that spin–orbit coupling gives the valence edge in r²SCAN. A superlattice of the two, relaxed in r²SCAN, lines them up. An alloy's conduction edge is the centre of its lowest unfolded valley.", "check_against_measurements": {"summary": "Against ten measured wurtzite junctions, all with GaN or ZnO as one side, changes in the barrier for holes were worse than predicting none. That comes from ScAlN on GaN, which missed a second-hand value (Jin et al., 2020, as quoted by Lonergan et al., 2026) by 0.79 eV. Our DFT code gives the same barrier within 0.01, and the cause is unchecked. Scandium was left out of these rules after that was seen. The other nine missed by 0.07 on average, where their measured barriers average only 0.11 and none is over 0.25, so they miss the bar too. Of four barriers for electrons, two came out at about half the measured value, and one at over twice it. Larger barriers are unchecked, and the gaps weren't scored.", "properties": {"barrier for electrons": {"bar": "missed, with only four measured junctions against the six needed, which were 0.18 eV off on barriers that average 0.33", "least_change_taken_as_resolved": "0.35 eV"}, "barrier for holes": {"bar": "missed, with an error in a change of 0.25 eV, or 0.09 without one junction with scandium, where predicting no change has 0.17 and the bar is half of that", "least_change_taken_as_resolved": "0.35 eV"}}, "failed": {"barrier for holes, counting one junction with scandium, which was then left out of the family": "an error in a change of 0.25 eV, against a bar of 0.09 and 0.17 for predicting no change"}}, "limits": "The atoms are at rest and the interfaces abrupt. Each layer is taken as coherent and uniform, whether or not it could be grown so. This method's gaps are mostly too small, by up to about 0.3 eV in cubic III–V compounds, 0.5 in cubic II–VI ones and 0.9 in ZnO, so it can close a narrow gap that is really open. On this polar face the layers' polarisation gives them fields. The barriers are the steps at the interfaces, without those. An alloy's small cell can split its top valence bands without any strain, which lifts its valence edge. The small cell also mixes the valleys, so the conduction edge can lie 0.3 eV above the cell's lowest level, and is then uncertain by about 0.1. The line-up is the mean over two cuts of the alloy's cell, of which the first is shown.", "definition": "A barrier is the step in energy that a carrier meets in passing from the first layer into the second, as the mean of the superlattice's two interfaces. For electrons it is the second layer's conduction edge less the first's, and for holes the first layer's valence edge less the second's.", "barriers_eV": {"HSE06": {"electrons": 0.251, "holes": 0.161}, "HSE06 with spin–orbit coupling": {"electrons": 0.251, "holes": 0.163}}, "alignment_as_calculated": "of type I, with both carriers in the first layer, though its smaller barrier is near enough to zero for the method's error to change the type", "fields_along_0001_in_the_superlattices_layers_MV_per_cm": [-0.6, 0.6], "first_layer": {"material": "Mg0.125Zn0.875O", "cell": "one special quasirandom structure of 32 atoms", "unstrained_a_by_Vegards_law_A": 3.229, "mean_strain_in_plane_percent": -1.46, "strain_along_growth_axis_percent": 1.32, "mean_tensile_stress_in_plane_GPa": -3.5, "mean_bond_lengths_A": {"Mg–O": 1.947, "Zn–O": 1.961}, "band_gap_eV": {"HSE06": 2.743, "HSE06 with spin–orbit coupling": 2.728}, "HSE06_valleys_above_conduction_edge_eV": {"Γ": [0.0], "U": [4.64, 4.65, 4.64], "M": [5.33, 5.35, 5.33], "K": [6.29]}, "r2SCAN_splitting_of_top_two_valence_bands_by_strain_and_the_cells_low_symmetry_eV": 0.03, "structure_before_relaxing": {"cell_A": [[6.364, 0.0, 0.0], [-3.182, 5.511, 0.0], [0.0, 0.0, 10.516]], "symbols": ["Mg", "O", "Zn", "O", "Zn", "O", "Zn", "O", "Zn", "O", "Mg", "O", "Zn", "O", "Zn", "O", "Zn", "O", "Zn", "O", "Zn", "O", "Zn", "O", "Zn", "O", "Zn", "O", "Zn", "O", "Zn", "O"], "positions_A": [[0.0, 1.837, 1.315], [0.0, 1.837, 3.286], [1.591, 0.919, 3.944], [1.591, 0.919, 0.657], [0.0, 1.837, 6.573], [0.0, 1.837, 8.544], [1.591, 0.919, 9.202], [1.591, 0.919, 5.915], [-1.591, 4.593, 1.315], [-1.591, 4.593, 3.286], [0.0, 3.674, 3.944], [0.0, 3.674, 0.657], [-1.591, 4.593, 6.573], [-1.591, 4.593, 8.544], [0.0, 3.674, 9.202], [0.0, 3.674, 5.915], [3.182, 1.837, 1.315], [3.182, 1.837, 3.286], [4.773, 0.919, 3.944], [4.773, 0.919, 0.657], [3.182, 1.837, 6.573], [3.182, 1.837, 8.544], [4.773, 0.919, 9.202], [4.773, 0.919, 5.915], [1.591, 4.593, 1.315], [1.591, 4.593, 3.286], [3.182, 3.674, 3.944], [3.182, 3.674, 0.657], [1.591, 4.593, 6.573], [1.591, 4.593, 8.544], [3.182, 3.674, 9.202], [3.182, 3.674, 5.915]]}, "structure_after_relaxing": {"cell_A": [[6.364, 0.0, 0.0], [-3.182, 5.511, 0.0], [0.0, 0.0, 10.562]], "symbols": ["Mg", "O", "Zn", "O", "Zn", "O", "Zn", "O", "Zn", "O", "Mg", "O", "Zn", "O", "Zn", "O", "Zn", "O", "Zn", "O", "Zn", "O", "Zn", "O", "Zn", "O", "Zn", "O", "Zn", "O", "Zn", "O"], "positions_A": [[0.0, 1.828, 1.321], [-0.0, 1.856, 3.274], [1.576, 0.921, 3.963], [1.583, 0.92, 0.656], [-0.0, 1.843, 6.623], [-0.0, 1.837, 8.585], [1.597, 0.916, 9.255], [1.587, 0.919, 5.93], [-1.586, 4.595, 1.33], [-1.579, 4.59, 3.296], [0.0, 3.674, 3.969], [0.0, 3.658, 0.664], [-1.588, 4.591, 6.613], [-1.59, 4.591, 8.575], [-0.0, 3.679, 9.263], [-0.0, 3.674, 5.922], [3.182, 1.827, 1.324], [3.182, 1.835, 3.292], [4.788, 0.921, 3.963], [4.781, 0.92, 0.656], [3.182, 1.838, 6.599], [3.182, 1.838, 8.567], [4.767, 0.916, 9.255], [4.777, 0.919, 5.93], [1.586, 4.596, 1.33], [1.579, 4.59, 3.296], [3.182, 3.683, 3.954], [3.182, 3.673, 0.655], [1.588, 4.591, 6.613], [1.59, 4.591, 8.575], [3.182, 3.673, 9.253], [3.182, 3.678, 5.925]]}}, "second_layer": {"material": "Mg0.3125Zn0.6875O", "cell": "one special quasirandom structure of 32 atoms", "unstrained_a_by_Vegards_law_A": 3.23, "mean_strain_in_plane_percent": -1.49, "strain_along_growth_axis_percent": 1.05, "mean_tensile_stress_in_plane_GPa": -4.2, "mean_bond_lengths_A": {"Mg–O": 1.946, "Zn–O": 1.962}, "band_gap_eV": {"HSE06": 3.155, "HSE06 with spin–orbit coupling": 3.141}, "HSE06_valleys_above_conduction_edge_eV": {"Γ": [0.0], "U": [4.47, 4.47, 4.47], "M": [5.21, 5.2, 5.2], "K": [5.91]}, "r2SCAN_splitting_of_top_two_valence_bands_by_strain_and_the_cells_low_symmetry_eV": 0.031, "structure_before_relaxing": {"cell_A": [[6.364, 0.0, 0.0], [-3.182, 5.511, 0.0], [0.0, 0.0, 10.512]], "symbols": ["Mg", "O", "Zn", "O", "Mg", "O", "Zn", "O", "Mg", "O", "Zn", "O", "Zn", "O", "Zn", "O", "Zn", "O", "Mg", "O", "Zn", "O", "Zn", "O", "Mg", "O", "Zn", "O", "Zn", "O", "Zn", "O"], "positions_A": [[0.0, 1.837, 1.314], [0.0, 1.837, 3.285], [1.591, 0.919, 3.942], [1.591, 0.919, 0.657], [0.0, 1.837, 6.57], [0.0, 1.837, 8.541], [1.591, 0.919, 9.198], [1.591, 0.919, 5.913], [-1.591, 4.593, 1.314], [-1.591, 4.593, 3.285], [0.0, 3.674, 3.942], [0.0, 3.674, 0.657], [-1.591, 4.593, 6.57], [-1.591, 4.593, 8.541], [0.0, 3.674, 9.198], [0.0, 3.674, 5.913], [3.182, 1.837, 1.314], [3.182, 1.837, 3.285], [4.773, 0.919, 3.942], [4.773, 0.919, 0.657], [3.182, 1.837, 6.57], [3.182, 1.837, 8.541], [4.773, 0.919, 9.198], [4.773, 0.919, 5.913], [1.591, 4.593, 1.314], [1.591, 4.593, 3.285], [3.182, 3.674, 3.942], [3.182, 3.674, 0.657], [1.591, 4.593, 6.57], [1.591, 4.593, 8.541], [3.182, 3.674, 9.198], [3.182, 3.674, 5.913]]}, "structure_after_relaxing": {"cell_A": [[6.364, 0.0, 0.0], [-3.182, 5.511, 0.0], [0.0, 0.0, 10.527]], "symbols": ["Mg", "O", "Zn", "O", "Mg", "O", "Zn", "O", "Mg", "O", "Zn", "O", "Zn", "O", "Zn", "O", "Zn", "O", "Mg", "O", "Zn", "O", "Zn", "O", "Mg", "O", "Zn", "O", "Zn", "O", "Zn", "O"], "positions_A": [[0.006, 1.848, 1.311], [-0.017, 1.83, 3.272], [1.585, 0.921, 3.951], [1.58, 0.912, 0.666], [0.0, 1.837, 6.589], [0.001, 1.837, 8.544], [1.592, 0.922, 9.231], [1.582, 0.925, 5.919], [-1.584, 4.588, 1.304], [-1.591, 4.591, 3.264], [0.006, 3.673, 3.955], [0.0, 3.674, 0.67], [-1.585, 4.596, 6.58], [-1.589, 4.593, 8.551], [-0.0, 3.669, 9.236], [0.004, 3.664, 5.922], [3.18, 1.838, 1.307], [3.186, 1.832, 3.283], [4.766, 0.914, 3.95], [4.788, 0.913, 0.675], [3.189, 1.827, 6.578], [3.184, 1.834, 8.547], [4.775, 0.924, 9.237], [4.789, 0.926, 5.904], [1.586, 4.585, 1.302], [1.587, 4.605, 3.261], [3.172, 3.677, 3.945], [3.184, 3.686, 0.663], [1.586, 4.604, 6.59], [1.591, 4.595, 8.558], [3.184, 3.669, 9.225], [3.18, 3.675, 5.915]]}}, "superlattice_before_relaxing": {"cell_A": [[6.364, 0.0, 0.0], [-3.182, 5.511, 0.0], [0.0, 0.0, 31.634]], "symbols": ["Mg", "O", "Zn", "O", "Zn", "O", "Zn", "O", "Zn", "O", "Mg", "O", "Zn", "O", "Zn", "O", "Zn", "O", "Zn", "O", "Zn", "O", "Zn", "O", "Zn", "O", "Zn", "O", "Zn", "O", "Zn", "O", "Mg", "O", "Zn", "O", "Zn", "O", "Mg", "O", "Zn", "O", "Zn", "O", "Zn", "O", "Zn", "O", "Mg", "O", "Zn", "O", "Mg", "O", "Zn", "O", "Mg", "O", "Zn", "O", "Zn", "O", "Zn", "O", "Zn", "O", "Mg", "O", "Zn", "O", "Zn", "O", "Mg", "O", "Zn", "O", "Zn", "O", "Zn", "O", "Mg", "O", "Zn", "O", "Mg", "O", "Zn", "O", "Zn", "O", "Mg", "O", "Mg", "O", "Zn", "O"], "positions_A": [[0.0, 1.828, 1.321], [-0.0, 1.856, 3.274], [1.576, 0.921, 3.963], [1.583, 0.92, 0.656], [-0.0, 1.843, 6.623], [-0.0, 1.837, 8.585], [1.597, 0.916, 9.255], [1.587, 0.919, 5.93], [-1.586, 4.595, 1.33], [-1.579, 4.59, 3.296], [0.0, 3.674, 3.969], [0.0, 3.658, 0.664], [-1.588, 4.591, 6.613], [-1.59, 4.591, 8.575], [-0.0, 3.679, 9.263], [-0.0, 3.674, 5.922], [3.182, 1.827, 1.324], [3.182, 1.835, 3.292], [4.788, 0.921, 3.963], [4.781, 0.92, 0.656], [3.182, 1.838, 6.599], [3.182, 1.838, 8.567], [4.767, 0.916, 9.255], [4.777, 0.919, 5.93], [1.586, 4.596, 1.33], [1.579, 4.59, 3.296], [3.182, 3.683, 3.954], [3.182, 3.673, 0.655], [1.588, 4.591, 6.613], [1.59, 4.591, 8.575], [3.182, 3.673, 9.253], [3.182, 3.678, 5.925], [0.0, 1.828, 11.883], [-0.0, 1.856, 13.836], [1.576, 0.921, 14.525], [1.583, 0.92, 11.218], [-1.586, 4.595, 11.892], [-1.579, 4.59, 13.858], [0.0, 3.674, 14.531], [0.0, 3.658, 11.226], [3.182, 1.827, 11.886], [3.182, 1.835, 13.854], [4.788, 0.921, 14.525], [4.781, 0.92, 11.218], [1.586, 4.596, 11.892], [1.579, 4.59, 13.858], [3.182, 3.683, 14.516], [3.182, 3.673, 11.217], [0.006, 1.848, 17.154], [-0.017, 1.83, 19.115], [1.585, 0.921, 19.794], [1.58, 0.912, 16.509], [0.0, 1.837, 22.432], [0.001, 1.837, 24.387], [1.592, 0.922, 25.074], [1.582, 0.925, 21.762], [-1.584, 4.588, 17.147], [-1.591, 4.591, 19.107], [0.006, 3.673, 19.798], [0.0, 3.674, 16.513], [-1.585, 4.596, 22.423], [-1.589, 4.593, 24.394], [-0.0, 3.669, 25.079], [0.004, 3.664, 21.765], [3.18, 1.838, 17.15], [3.186, 1.832, 19.126], [4.766, 0.914, 19.793], [4.788, 0.913, 16.518], [3.189, 1.827, 22.421], [3.184, 1.834, 24.39], [4.775, 0.924, 25.08], [4.789, 0.926, 21.747], [1.586, 4.585, 17.145], [1.587, 4.605, 19.104], [3.172, 3.677, 19.788], [3.184, 3.686, 16.506], [1.586, 4.604, 22.433], [1.591, 4.595, 24.401], [3.184, 3.669, 25.068], [3.18, 3.675, 21.758], [0.006, 1.848, 27.682], [-0.017, 1.83, 29.642], [1.585, 0.921, 30.322], [1.58, 0.912, 27.037], [-1.584, 4.588, 27.674], [-1.591, 4.591, 29.634], [0.006, 3.673, 30.326], [0.0, 3.674, 27.041], [3.18, 1.838, 27.677], [3.186, 1.832, 29.653], [4.766, 0.914, 30.32], [4.788, 0.913, 27.045], [1.586, 4.585, 27.672], [1.587, 4.605, 29.632], [3.172, 3.677, 30.315], [3.184, 3.686, 27.033]]}, "superlattice_after_relaxing": {"cell_A": [[6.364, 0.0, 0.0], [-3.182, 5.511, 0.0], [0.0, 0.0, 31.634]], "symbols": ["Mg", "O", "Zn", "O", "Zn", "O", "Zn", "O", "Zn", "O", "Mg", "O", "Zn", "O", "Zn", "O", "Zn", "O", "Zn", "O", "Zn", "O", "Zn", "O", "Zn", "O", "Zn", "O", "Zn", "O", "Zn", "O", "Mg", "O", "Zn", "O", "Zn", "O", "Mg", "O", "Zn", "O", "Zn", "O", "Zn", "O", "Zn", "O", "Mg", "O", "Zn", "O", "Mg", "O", "Zn", "O", "Mg", "O", "Zn", "O", "Zn", "O", "Zn", "O", "Zn", "O", "Mg", "O", "Zn", "O", "Zn", "O", "Mg", "O", "Zn", "O", "Zn", "O", "Zn", "O", "Mg", "O", "Zn", "O", "Mg", "O", "Zn", "O", "Zn", "O", "Mg", "O", "Mg", "O", "Zn", "O"], "positions_A": [[-0.003, 1.828, 1.319], [-0.0, 1.858, 3.271], [1.577, 0.921, 3.955], [1.58, 0.923, 0.654], [-0.0, 1.843, 6.615], [-0.0, 1.838, 8.584], [1.595, 0.917, 9.259], [1.588, 0.92, 5.927], [-1.586, 4.595, 1.323], [-1.578, 4.589, 3.293], [-0.001, 3.674, 3.961], [0.001, 3.656, 0.66], [-1.587, 4.591, 6.607], [-1.59, 4.592, 8.577], [-0.0, 3.679, 9.266], [-0.001, 3.674, 5.914], [3.188, 1.825, 1.316], [3.182, 1.837, 3.287], [4.787, 0.922, 3.956], [4.787, 0.923, 0.636], [3.181, 1.838, 6.601], [3.182, 1.838, 8.573], [4.768, 0.917, 9.258], [4.775, 0.92, 5.928], [1.586, 4.603, 1.327], [1.577, 4.59, 3.296], [3.182, 3.683, 3.952], [3.18, 3.674, 0.652], [1.586, 4.591, 6.607], [1.59, 4.592, 8.576], [3.181, 3.674, 9.257], [3.182, 3.676, 5.926], [-0.0, 1.828, 11.892], [-0.001, 1.854, 13.849], [1.58, 0.922, 14.54], [1.581, 0.922, 11.228], [-1.587, 4.596, 11.903], [-1.579, 4.589, 13.875], [-0.0, 3.671, 14.532], [0.0, 3.657, 11.237], [3.182, 1.828, 11.897], [3.184, 1.835, 13.868], [4.785, 0.922, 14.546], [4.783, 0.922, 11.228], [1.587, 4.596, 11.905], [1.58, 4.59, 13.877], [3.183, 3.678, 14.536], [3.181, 3.674, 11.227], [0.006, 1.853, 17.155], [-0.02, 1.829, 19.112], [1.584, 0.921, 19.792], [1.577, 0.911, 16.508], [-0.002, 1.837, 22.429], [0.0, 1.837, 24.381], [1.591, 0.923, 25.074], [1.578, 0.928, 21.762], [-1.577, 4.585, 17.145], [-1.59, 4.592, 19.102], [0.005, 3.673, 19.797], [0.001, 3.672, 16.484], [-1.585, 4.598, 22.421], [-1.589, 4.594, 24.393], [0.0, 3.669, 25.078], [0.002, 3.661, 21.764], [3.182, 1.837, 17.15], [3.188, 1.83, 19.126], [4.767, 0.913, 19.79], [4.793, 0.91, 16.517], [3.189, 1.828, 22.418], [3.184, 1.835, 24.388], [4.775, 0.924, 25.079], [4.79, 0.929, 21.741], [1.581, 4.58, 17.145], [1.585, 4.608, 19.101], [3.172, 3.679, 19.781], [3.185, 3.689, 16.507], [1.586, 4.607, 22.425], [1.59, 4.595, 24.395], [3.183, 3.671, 25.069], [3.181, 3.677, 21.752], [0.006, 1.846, 27.681], [-0.021, 1.827, 29.639], [1.584, 0.92, 30.32], [1.579, 0.909, 27.039], [-1.582, 4.587, 27.673], [-1.591, 4.59, 29.63], [0.005, 3.671, 30.324], [0.001, 3.671, 27.043], [3.181, 1.837, 27.678], [3.188, 1.83, 29.654], [4.765, 0.911, 30.319], [4.791, 0.908, 27.046], [1.586, 4.581, 27.674], [1.586, 4.605, 29.63], [3.173, 3.677, 30.317], [3.184, 3.688, 27.036]]}, "run_times": ["r²SCAN+rVV10 relaxation of a strained layer in VASP, 2 runs (32 atoms): 1,700 to 1,926 s each on 16 vCPUs (AMD EPYC, Intel Xeon).", "r²SCAN and HSE06 levels of a strained layer in VASP, 2 runs (32 atoms): 2,232 to 2,285 s each on 16 vCPUs (AMD EPYC).", "r²SCAN levels of a strained layer, without and with spin–orbit coupling, in VASP, 2 runs (32 atoms): 618 to 686 s each on 16 vCPUs (AMD EPYC).", "r²SCAN relaxation of the superlattice in VASP, 2 runs (96 atoms): 1,751 to 2,076 s each on 60 vCPUs (AMD EPYC)."]}